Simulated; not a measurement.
{"formula": "Se2S", "space_group": "C2", "property": "effective masses", "method": {"name": "r²SCAN+rVV10 without spin–orbit coupling or phonons, as the bare bands' conductivity masses, averaged over each edge's carriers at 300 K", "program": "The DFT code and BoltzTraP2 26.3.1", "known_error": "In our tests against HSE06 with spin–orbit coupling, r²SCAN's mean masses were 8% off for the electrons of 12 semiconductors and 13% off for the holes of nine, which were mostly too light."}, "notes": ["A carrier's mass is the harmonic mean over directions.", "The distance to the next band is the least at one k-point, among the states within 0.1 eV of the edge.", "Coordinates of k are in the reciprocal axes of the conventional cell.", "The remaining notes are on the crystal's structure and ground state.", "The gap in r²SCAN+rVV10 is typically 20 to 30% too narrow, by our tests."], "structure": {"cell": {"a": 7.288, "b": 4.448, "c": 4.824, "beta": 90.69}, "sites": [["Se", "4c", 0.1148, 0, 0.3256], ["S", "2a", 0, 0.6933, 0]], "relaxed_in": "r²SCAN+rVV10", "starting_structure": "a calculated one from the Alexandria database"}, "values": {"electron_mass_mₑ": 0.39, "electron_masses_by_direction_mₑ": {"at 4° from c": 0.22, "at 4° from the normal to the bc plane": 0.53, "along b": 0.7}, "electron_density_of_states_mass_mₑ": 0.65, "effective_density_of_conduction_states_at_300_K_per_cm3": 1.3e+19, "conduction_bottom_at": "near k = (0, 0.67, 0.5)", "distance_to_the_next_conduction_band_eV": 0.07, "hole_mass_mₑ": 0.54, "hole_masses_by_direction_mₑ": {"at 15° from c": 0.32, "at 15° from the normal to the bc plane": 0.73, "along b": 0.96}, "hole_density_of_states_mass_mₑ": 2.4, "effective_density_of_valence_states_at_300_K_per_cm3": 9.3e+19, "valence_top_at": "zone-boundary point k = (1, 0, −0.5)", "distance_to_the_next_valence_band_eV": 0.6}, "ground_state": {"method": "r²SCAN+rVV10", "program": "dft", "energy_above_hull_meV_per_atom": 35, "magnetic_order": "none"}, "run_times": {"this_property": ["r²SCAN+rVV10 single point with band energies, 6 runs (3 atoms, 128 k-points): from 5 s (bands at 1 k-point) to 13 s (bands at 320 k-points) on 4 vCPUs, summing to 61 s.", "BoltzTraP2, band interpolation and Boltzmann transport (3 atoms, 5 bands, 682 irreducible k-points): 14 s on 4 vCPUs (AMD EPYC).", "Together these used 5.0 vCPU-minutes."]}}